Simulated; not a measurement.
{"formula": "Hg2InBi5", "space_group": "Cm", "property": "electric field gradients and quadrupole couplings", "method": {"name": "r²SCAN+rVV10", "program": "dft", "known_error": "These runs use's own PAW data, which differ from the ground state's."}, "notes": ["Spin–orbit coupling is left out, which can move the gradients at and beside Hg, In and Bi. In our tests it moved some heavy elements' by next to nothing, and Bi's in Bi₂Se₃ by over half."], "caution": "Some of these results are doubtful; see the notes after them.", "structure": {"cell": {"a": 9.589, "b": 8.784, "c": 7.153, "beta": 126.98}, "sites": [["Hg", "2a", 0, 0, 0], ["Hg", "2a", 0.4959, 0, 0.4869], ["In", "2a", 0.0993, 0, 0.4683], ["Bi", "2a", 0.4136, 0, -0.0037], ["Bi", "4b", 0.1934, 0.2801, 0.9496], ["Bi", "4b", 0.3131, 0.3159, 0.4768]], "relaxed_in": "r²SCAN+rVV10", "starting_structure": "a calculated one from the Alexandria database"}, "values": {"sites": {"Hg1": {"Vzz_1e21_V_per_m2": 10.6, "asymmetry": 0.81, "isotope": "201Hg", "quadrupole_coupling_size_MHz": 98.8, "highest_NQR_line_MHz": 54.6}, "Hg2": {"Vzz_1e21_V_per_m2": 9.62, "asymmetry": 0.91, "isotope": "201Hg", "quadrupole_coupling_size_MHz": 90.0, "highest_NQR_line_MHz": 50.8}, "In": {"Vzz_1e21_V_per_m2": 5.73, "asymmetry": 0.72, "isotope": "115In", "quadrupole_coupling_size_MHz": 107, "highest_NQR_line_MHz": 17.1}, "Bi1": {"Vzz_1e21_V_per_m2": -9.5, "asymmetry": 0.22, "Vzz_axis": "at 14° to its shortest bond (to Hg)", "isotope": "209Bi", "quadrupole_coupling_size_MHz": 96.9, "highest_NQR_line_MHz": 16.1}, "Bi2": {"Vzz_1e21_V_per_m2": 14.7, "asymmetry": 0.37, "Vzz_axis": "at 82° to its shortest bond (to Bi)", "isotope": "209Bi", "quadrupole_coupling_size_MHz": 150, "highest_NQR_line_MHz": 24.7}, "Bi3": {"Vzz_1e21_V_per_m2": -34.4, "asymmetry": 0.24, "Vzz_axis": "at 16° to its shortest bond (to In)", "isotope": "209Bi", "quadrupole_coupling_size_MHz": 351, "highest_NQR_line_MHz": 58.1}}}, "ground_state": {"method": "r²SCAN+rVV10", "program": "dft", "energy_above_hull_meV_per_atom": 106, "magnetic_order": "none"}, "notes_on_the_results": {"notes": ["The gradients are for atoms at rest. Vzz is the tensor's principal value of largest size. A coupling is the size of eQVzz/h, for the isotope's tabulated quadrupole moment Q (Stone, IAEA, INDC(NDS)-0833, 2021, and for Bi arXiv:2503.19488). A site's number counts its element's sites in the structure's order.", "At Bi2, a coarser mesh of k-points changes the gradient by 5%.", "By Löwdin's projections in the DFT code, Bi1's p orbital along the axis of Vzz holds 1.15 electrons, and the two across it 1.03 each on average; Bi2's p orbital along the axis of Vzz holds 0.99 electrons, and the two across it 1.12 each on average; Bi3's p orbital along the axis of Vzz holds 1.15 electrons, and the two across it 1.03 each on average. These counts move charge from anions to cations, so they compare only between sites with like neighbours, and to about 0.03 electron. In our tests an imbalance of under 0.2 electron followed the gradient poorly.", "At Hg1, Hg2 and In, a coarser mesh of k-points may change the gradient by up to a quarter, or by 0.04 × 10²¹ V/m² where it is small.", "We haven't compared a gradient at Hg1 and Hg2 with measurement, so the known error doesn't cover it.", "Where the asymmetry is near 1, Vzz's sign and axis say little."]}, "run_times": {"this_property": ["r²SCAN+rVV10 single point with electric field gradients (8 atoms, 1,728 k-points): 71 s on 16 vCPUs (Intel Xeon).", "r²SCAN+rVV10 single point with electric field gradients on a coarser k-mesh as a check (8 atoms, 800 k-points): 4.8 min on 4 vCPUs (Intel Xeon).", "r²SCAN+rVV10 single point (8 atoms, 360 k-points): 25 s on 16 vCPUs (AMD EPYC).", "Together these used 45 vCPU-minutes."]}}